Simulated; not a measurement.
{"formula": "ScHf2ZrP4", "space_group": "P2/m", "property": "optical response and colour of a metal", "method": {"name": "r²SCAN", "program": "dft", "known_error": "In our tests on 21 metals, its reflectance near 633 nm missed the measured one by 4 percentage points in the median, but by 19 to 28 in copper, TiN and AuAl₂, and in an earlier test by 38 in VN."}, "notes": ["The spectrum is that of independent particles, without local fields or spin–orbit coupling. The free electrons' damping isn't calculated, but taken as 0.1 eV. The transitions between bands are smeared by 0.1 eV, and their lifetimes, which would smooth peaks and dips, are left out.", "A reflectance is a flat surface's at normal incidence, and the colour is that of its mirror reflection in daylight. They and ε are means over polarisations. The film is free-standing and has that mean ε, and the sunlight is AM1.5G. The sphere is far smaller than the wavelength, and a value for a range is a mean over photon energy. The dip is the lowest clear local minimum from 390 to 750 nm, and its place is only rough.", "The lowest plasmon is taken as the first energy at which ε₁ rises through zero with an ε₂ under 2, or under 5 if that zero is sharp. The strongest peak of energy loss can lie far higher. Over 8 eV ε₁ often grazes zero, so the plasmon can be many eV wide, and another zero could have counted. Its energy hasn't been tested against measurement."], "values": {"unscreened_plasma_energy_of_free_electrons_eV": 5.58, "least_unscreened_plasma_energy_over_polarisations_eV": 5.38, "polarisation_of_plasmon_and_onset": "none, as they are those of the mean ε", "lowest_plasmon_eV": 19.03, "interband_onset_eV": null, "reflectance_percent": {"450 nm": 36, "550 nm": 35, "633 nm": 35, "650 nm": 36}, "permittivity_at_633_nm": {"ε1": 1.5, "ε2": 8.0}, "dip_in_reflectance": {"wavelength_nm": 600, "reflectance_percent": 34}, "interband_ε2": {"0.5 eV": 33, "0.75 eV": 14, "1 eV": 9.2, "1.25 eV": 7.2, "1.5 eV": 6.4, "2 eV": 7.7, "3 eV": 10, "5 eV": 9.9}, "colour_CIELAB": {"L*": 66, "a*": 1, "b*": -2, "C*": 2}, "sunlight_absorbed_by_an_opaque_piece_percent": 44, "daylight_through_a_10_nm_film_percent": 45, "width_of_hyperbolic_range_eV": 0.0, "absorption_of_a_small_sphere_in_water_um2_per_um3": {"400 to 700 nm": 18, "700 to 1350 nm": 12}, "mean_interband_ε2_from_800_to_2500_nm": 11}, "structure": {"cell": {"a": 6.443, "b": 3.716, "c": 6.444, "beta": 109.38}, "sites": [["Sc", "1a", 0, 0, 0], ["Hf", "1e", 0.5, 0.5, 0], ["Hf", "1g", 0.5, 0, 0.5], ["Zr", "1f", 0, 0.5, 0.5], ["P", "2m", 0.2536, 0, 0.7523], ["P", "2n", 0.253, 0.5, 0.2499]], "relaxed_in": "r²SCAN", "starting_structure": "a calculated one from the Alexandria database"}, "ground_state": {"method": "r²SCAN", "program": "dft", "energy_above_hull_meV_per_atom": 31, "magnetic_order": "none"}, "notes_on_the_results": {"notes": ["The free electrons' plasma energy is 5.58 eV (5.7 along b, 5.7 at 3° from a and 5.4 nearly perpendicular to the ab plane). The mean ε₁ first rises through zero at 1.83 eV, but with an ε₂ of 7.7 that is too damped to count as a plasmon. The lowest zero that is sharp, or has little loss, is the plasmon at 19.03 eV.", "Up to 8 eV, the mean ε₂ of the transitions between bands has a local peak of 11 at 3.8 eV. It is already over 1 at 0.3 eV, the lowest energy that is looked at, so no onset is given. A clear window, in which it stays under 1 just above the plasmon, is looked for only where the plasmon lies under 5 eV.", "Between 0.5 and 5 eV, a small sphere of it in water absorbs with its most prominent peak at 1.63 eV, where its cross-section for each volume is 23 μm² per μm³ and ε is −3.2 + 7.3i. By 5 eV that cross-section has risen further, to 44. The sphere's plasmon needs ε₁ near −3.5 and a small ε₂.", "From 5.80 eV to 5.88 eV, ε₁ is negative for one polarisation and positive for another. But to count as hyperbolic it has to be larger in size than ε₂ in both, and no such range is 0.05 eV wide. Within that stretch it comes nearest at 5.84 eV, where ε is −0.22 + 10i at 13° from a and 0.27 + 11i along b."]}, "run_times": {"this_property": ["r²SCAN single point with independent-particle optics (8 atoms, 384 k-points, 192-point k-mesh for the optics, 113 bands, k·p interpolation between the k-points): 83 s on 4 vCPUs (AMD EPYC)."]}}